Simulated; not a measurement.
{"formula": "Cd2ZnS3", "space_group": "Imm2", "property": "point defect", "of": {"defect": "interstitial Cd"}, "method": {"name": "HSE06 supercell at one k-point, with the atoms held where r²SCAN left them after a search in PBEsol, and corrected for its size", "program": "VASP 6.6.1, with our DFT code for the band gap and the permittivities, and pydefect 0.10.1 for the correction"}, "notes": ["Charges from +2 to 0 were calculated, in a supercell of 48 atoms whose images lie 9.9 Å apart. There, at one mean-value k-point, away from Γ, VASP relaxed seven defect structures with PBEsol, and then, with r²SCAN, the best at each charge that the defect held. A relaxation stops, often at its first step in the second functional, once it is predicted to gain under 4 meV more in the first or 8 meV in the second, and that gain is counted. One that runs out of steps may have up to 50 meV left. The size correction (after Kumagai and Oba) uses a static permittivity of 8.9 to 9.2 by axis.", "Only its likeliest places were calculated, so a lower one may have been missed. Only the nearest neighbours are listed, so longer bonds may be left out.", "The remaining notes are on the crystal's structure and ground state.", "The gap in r²SCAN is typically 20 to 30% too narrow, by our tests."], "caution": "Some of these results are doubtful; see the notes after them.", "values": {"host_band_gap_eV": 2.37, "stable_charges": null, "transition_levels": [{"charges": "+2/+1", "above_valence_band_eV": null, "below_conduction_band_eV": null}, {"charges": "+1/0", "above_valence_band_eV": null, "below_conduction_band_eV": null}]}, "structure": {"cell": {"a": 4.013, "b": 12.119, "c": 5.743}, "sites": [["Cd", "4d", 0, 0.3368, 0], ["Zn", "2a", 0, 0, 0.0013], ["S", "2b", 0, 0.5, 0.7219], ["S", "4d", 0, 0.1578, 0.7689]], "relaxed_in": "r²SCAN", "starting_structure": "a calculated one from the Alexandria database"}, "ground_state": {"method": "r²SCAN", "program": "our DFT code", "energy_above_hull_meV_per_atom": 12, "magnetic_order": "none"}, "notes_on_the_results": {"notes": ["VASP then ran HSE06 on three of the defect's structures and on the perfect cell, with the atoms held. Those are the states that were stable in r²SCAN or might become so, and the hybrid hasn't tested any other charge. The valence-band top is the perfect cell's highest level, moved by r²SCAN's step from its k-point to the true top, and the gap of 2.4 eV is HSE06's by our DFT code.", "As the Fermi level rises through the gap, the defect's charge seems to go from +2 to +1, then 0. (+2/+1) isn't settled: at a charge of +1, the search for a trapped electron found only one that has at most a quarter of its orbital on any one atom, and whose depth this method can't give. (+1/0) isn't settled: at a charge of +1, the search for a trapped electron found only one that has at most a quarter of its orbital on any one atom, and whose depth this method can't give. It isn't known whether the defect can turn negative.", "Counting from the valence-band top, the study from r²SCAN's energies, in the same gap, has (+2/+1) not settled; (+1/0) not settled. Not all of that study's levels are settled.", "At a charge of +2, it has 4 S at 2.52 Å and 3 Cd at 3.05 Å.", "These further numbers aren't settled. By HSE06's own states, at +2, +1 and 0, (+1/0) lies 0.02 eV inside the conduction band, and (+2/+1) lies 0.04 eV inside the conduction band."], "on_the_method": {"known_error": "This sort of defect wasn't checked systematically, but donors' levels deeper than 0.1 eV were 0.3 eV from measured ones on average, and anion vacancies' 0.5 eV."}}, "run_times": {"this_property": ["Our DFT code, r²SCAN single point (6 atoms, 64 k-points): 4 s on 4 vCPUs (Intel Xeon 6975P-C).", "Our DFT code, HSE06 single point (6 atoms, 72 k-points): 13 s on 16 vCPUs (AMD EPYC).", "Our DFT code, r²SCAN single point with band energies (6 atoms, 135 k-points, bands at 4 k-points): 7 s on 4 vCPUs (Intel Xeon 6975P-C).", "Our DFT code, r²SCAN DFPT Γ-point phonons, permittivity and Born charges with their ground state (6 atoms, 120 k-points, 540-point k-mesh for the density and further k-points of its own for the field's response): 2.2 min on 4 vCPUs (Intel Xeon 6975P-C).", "pydefect, finite-size charge corrections, 16 runs: 1 to 3 s each on 4 vCPUs, summing to 35 s.", "Its runs, timed or not, include those on the perfect crystal, and the semilocal search for the defect's structures."]}}